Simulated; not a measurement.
{"fragment": "AlH2", "formula": "AlH2", "face": "θ-CuAl₂(101)", "about": "Part of a network of reactions for the thermal atomic layer deposition of CuAl2 on itself. The slab was cut from the crystal at rev-vdW-DF2's lattice (a = 6.044, c = 4.870 Å), and is 6.3 Å thick, with its lowest 42% of atoms held and Al and Cu outermost. In rev-vdW-DF2 its surface energy is 20% above that of the lowest face that was tried, (001), at chemical potentials midway between those of the film's equilibria with its two neighbouring solids. In rev-vdW-DF2's tests of this slab with Cl, CO and an adatom, a finer k-mesh than the energies' moved an energy of adsorption by up to 0.03 eV (2.5%), a wider cell (where the site was the same) by 0.01 eV (1.1%), and more held layers by 0.11 eV (10.4%), where the percentages are of those energies' mean size. By rev-vdW-DF2's static energies this ending would take up more Al even at the film's Al-poor limit, so a lone fragment here binds to a face that would probably be partly covered. The film is taken to be this form of the crystal, though it may grow in another, or be amorphous.", "method": "Plane-wave PAW DFT. rev-vdW-DF2 made the structures and vibrations, from starts that learned potentials proposed, and r²SCAN+rVV10, optB88-vdW and RPBE are single points on those structures. optB88-vdW is close kin to rev-vdW-DF2, so their agreement shows little, and RPBE has no dispersion, so it binds large fragments too weakly. A star marks what is adsorbed. Each fragment is alone in its cell on a clean face, where a film that grows is crowded and rough. Energies are electronic, with no zero-point energy unless they say so. The slab is Al48Cu24, with its lowest 30 atoms held, in a cell of 1.41 nm² by 22.5 Å, with a dipole correction. Its k-mesh is 2×2 shifted for structures and 3×3 shifted for energies, which are extrapolated from a Gaussian smearing of 0.2 eV. Each energy had a search for lower electronic states. rev-vdW-DF2's also tested for a magnet, and the other methods have spin only where it found one. Free molecules and solids were relaxed in rev-vdW-DF2 too, in cells and meshes of their own, and each method has one cutoff for them and the slab. Atoms count as bonded within 1.22 times the sum of their covalent radii plus 0.1 Å, and hollows of different stacking aren't told apart. Wavenumbers are with the slab held still, so by the reduced mass the stretch of a bond to one of its atoms is too low, by up to about half where that atom is much the lighter.", "search": "The learned potential PET-MAD relaxed 32 starts, which were made by docking it at random sites. It then tried 16 changes to the lowest. Another learned potential relaxed 96 more starts. DFT relaxed 5 of the proposed structures.", "known_errors": ["Against 9 binding energies of H, O and small molecules on Ru, Rh and Ir, derived from measurements, the mean absolute error was 0.33 eV (29% of the mean size) in rev-vdW-DF2, 0.49 (43%) in r²SCAN+rVV10, 0.33 (29%) in optB88-vdW and 0.29 (25%) in RPBE. In rev-vdW-DF2, all of them were too strong. RPBE's error is mostly that of NH₃ and two alkanes, which it binds too weakly or not at all. In rev-vdW-DF2, 7 differences between them of over 0.2 eV (0.61 on average) were 25% off, and 100% had the right sign. So rev-vdW-DF2 missed our pass mark (0.2 eV and 25%, with differences under 50% off and 85% right in sign). Trends between faces are barely tested. No measured case had a halogen, a precursor or a large ligand, or was on Mo or a compound.", "In all 26 whole reactions that were checked against tabulated enthalpies (of metal halides, carbonyls and RuO₄), all four methods put the way from the gaseous precursor to the film too far uphill, by a mean 1.6 to 1.9 eV a molecule (47% to 57% of the mean size). Their spread doesn't show this error, and how it's shared among the steps is unknown.", "A random 75 early fragments were searched again, about three times as hard and from another seed. In rev-vdW-DF2 that found a state over 0.1 eV lower (3% of a mean formation energy) in 6 of them, by at most 0.8 eV. The larger ones among them had had about 50 to 65 starts on PET-MAD, where later ones have 112."], "first_starts_that_became_something_else_on_PET-MAD": {"AlH* + H*": 9, "Al* + 2 H*": 1}, "formation_energy_eV": {"reaction": "Al(solid) + H2(g) → AlH2*", "rev-vdW-DF2": -0.05, "r²SCAN+rVV10": -0.09, "optB88-vdW": -0.15, "RPBE": 0.17, "range": "0.32 eV, 278% of their mean size (0.10 eV without RPBE)", "signs": "differ, but only by RPBE's"}, "in_rev-vdW-DF2": {"bonded": "Al to 2 Al and 1 Cu; H to 1 Al", "bonds_to_the_slab_Å": {"Al1–Cu(s)": [2.38], "Al1–Al(s)": [2.79, 3.09], "H3–Al(s)": [1.79]}, "own_bonds_Å": {"Al1–H2": 1.59, "Al1–H3": 1.71}, "bader_charge_e": 0.09, "bader_charges_e": {"Al1": 1.62, "H2": -0.69, "H3": -0.83}, "work_function_eV": {"clean": 4.6, "with_it": 4.67}, "d_band_centre_of_the_bonded_atoms_when_clean_eV": -3.3, "largest_move_of_a_slab_atom_Å": 0.33, "wavenumbers_cm-1": "96 139 257 325 409 479 805 1515 1846", "poses_and_their_eV_above_it_on_the_structures_mesh": [["Al to 2 Al and 1 Cu; H to 1 Al", 0.0], ["Al to 4 Al and 1 Cu; H to 1 Al", 0.03], ["Al to 2 Al and 1 Cu; H to 1 Al", 0.14]], "structure_Å": "Al1 0.00 0.00 1.50; H2 0.31 -0.25 3.04; H3 -1.59 -0.57 1.26; Al(s) 0.50 -2.07 -0.73; Cu(s) 1.51 0.26 -0.32; Al(s) 0.07 2.34 -0.01; Al(s) -2.69 -1.28 0.02"}, "run_times": ["a search for a fragment's poses with the learned potential PET-MAD (75 atoms): 152 s on 16 vCPUs (Intel Xeon).", "relaxations with a learned potential, and not DFT (75 atoms): 4 s on one shared H100.", "rev-vdW-DF2 relaxation of a slab, 6 runs (72 to 75 atoms): 51 to 72 s each on 16 vCPUs (AMD EPYC, Intel Xeon).", "rev-vdW-DF2 single point on a slab, with a search for lower electronic states, 4 runs (72 to 75 atoms): 18 to 363 s each on 16 vCPUs (AMD EPYC, Intel Xeon).", "r²SCAN+rVV10 single point on a slab, with a search for lower electronic states, 2 runs (72 to 75 atoms): 152 to 267 s each on 16 vCPUs (Intel Xeon).", "optB88-vdW single point on a slab, with a search for lower electronic states, 2 runs (72 to 75 atoms): 28 to 38 s each on 16 vCPUs (AMD EPYC).", "RPBE single point on a slab, with a search for lower electronic states, 2 runs (72 to 75 atoms): 21 to 26 s each on 16 vCPUs (AMD EPYC).", "rev-vdW-DF2 force constants of an adsorbate by finite differences in the DFT code (75 atoms): 162 s on 16 vCPUs (AMD EPYC)."]}